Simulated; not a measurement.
{"fragment": "SiFCH3", "formula": "SiCH3F", "face": "tetragonal MoSi₂(112)", "about": "Part of a network of reactions for the thermal atomic layer deposition of MoSi2 on itself. The slab was cut from the crystal at rev-vdW-DF2's lattice (a = 3.215, c = 7.867 Å), and is 8.3 Å thick, with its lowest 57% of atoms held and Si outermost. In rev-vdW-DF2 it had the lowest surface energy of 19 endings of 9 low-index faces that aren't polar, each in its smallest cell, at chemical potentials midway between those of the film's equilibria with its two neighbouring solids. In rev-vdW-DF2's tests of this slab with Cl, CO and an adatom, a finer k-mesh than the energies' moved an energy of adsorption by up to 0.02 eV (1.8%), a wider cell (where the site was the same) by 0.03 eV (2.3%), and more held layers by 0.09 eV (7.4%), where the percentages are of those energies' mean size. Its outer atoms shift off their symmetric places, in patterns that lie within 0.02 eV a cell of one another. The film is taken to be this form of the crystal, though it may grow in another, or be amorphous.", "method": "Plane-wave PAW DFT. rev-vdW-DF2 made the structures and vibrations, from starts that learned potentials proposed, and r²SCAN+rVV10, optB88-vdW and RPBE are single points on those structures. optB88-vdW is close kin to rev-vdW-DF2, so their agreement shows little, and RPBE has no dispersion, so it binds large fragments too weakly. A star marks what is adsorbed. Each fragment is alone in its cell on a clean face, where a film that grows is crowded and rough. Energies are electronic, with no zero-point energy unless they say so. The slab is Mo24Si60, with its lowest 48 atoms held, in a cell of 1.24 nm² by 25 Å, with a dipole correction. Its k-mesh is 2×2 shifted for structures and 3×3 for energies, which are extrapolated from a Gaussian smearing of 0.2 eV. Each energy had a search for lower electronic states. rev-vdW-DF2's also tested for a magnet, and the other methods have spin only where it found one. Free molecules and solids were relaxed in rev-vdW-DF2 too, in cells and meshes of their own, and each method has one cutoff for them and the slab. Atoms count as bonded within 1.22 times the sum of their covalent radii plus 0.1 Å, and hollows of different stacking aren't told apart. Wavenumbers are with the slab held still, so by the reduced mass the stretch of a bond to one of its atoms is too low, by up to about half where that atom is much the lighter.", "search": "The learned potential PET-MAD relaxed 112 starts, which were made by docking it at random sites. It then tried 64 changes to the lowest. Another learned potential relaxed 144 more starts. DFT relaxed 5 of the proposed structures.", "known_errors": ["Against 9 binding energies of H, O and small molecules on Ru, Rh and Ir, derived from measurements, the mean absolute error was 0.33 eV (29% of the mean size) in rev-vdW-DF2, 0.49 (43%) in r²SCAN+rVV10, 0.33 (29%) in optB88-vdW and 0.29 (25%) in RPBE. In rev-vdW-DF2, all of them were too strong. RPBE's error is mostly that of NH₃ and two alkanes, which it binds too weakly or not at all. In rev-vdW-DF2, 7 differences between them of over 0.2 eV (0.61 on average) were 25% off, and 100% had the right sign. So rev-vdW-DF2 missed our pass mark (0.2 eV and 25%, with differences under 50% off and 85% right in sign). Trends between faces are barely tested. No measured case had a halogen, a precursor or a large ligand, or was on Mo or a compound.", "A random 75 early fragments were searched again, about three times as hard and from another seed. In rev-vdW-DF2 that found a state over 0.1 eV lower (3% of a mean formation energy) in 6 of them, by at most 0.8 eV. The larger ones among them had had about 50 to 65 starts on PET-MAD, where later ones have 112."], "first_starts_that_became_something_else_on_PET-MAD": {"SiCH3* + F*": 7}, "formation_energy_eV": {"reaction": "CH4(g) + SiH4(g) + HF(g) → SiFCH3* + 3 H2(g)", "rev-vdW-DF2": -1.58, "r²SCAN+rVV10": -1.68, "optB88-vdW": -1.6, "RPBE": -0.82, "range": "0.86 eV, 61% of their mean size (0.10 eV without RPBE)", "signs": "agree"}, "in_rev-vdW-DF2": {"bonded": "Si to 1 Mo and 1 Si", "bonds_to_the_slab_Å": {"Si5–Si(s)": [2.29], "Si5–Mo(s)": [2.57]}, "own_bonds_Å": {"C1–H2": 1.1, "C1–H3": 1.1, "C1–H4": 1.1, "C1–Si5": 1.87, "Si5–F6": 1.63}, "bader_charge_e": 0.12, "bader_charges_e": {"C1": -0.73, "H2": 0.02, "H3": 0.03, "H4": 0.02, "Si5": 1.65, "F6": -0.87}, "work_function_eV": {"clean": 4.58, "with_it": 4.59}, "d_band_centre_of_the_bonded_atoms_when_clean_eV": -0.28, "largest_move_of_a_slab_atom_Å": 0.26, "wavenumbers_cm-1": "44 113 116 164 179 187 255 321 684 747 753 805 1228 1390 1398 2931 3005 3020", "poses_and_their_eV_above_it_on_the_structures_mesh": [["Si to 1 Mo and 1 Si", 0.0], ["Si to 2 Si", 0.05], ["Si to 1 Mo and 1 Si", 0.08]], "structure_Å": "C1 0.00 0.00 2.57; H2 -0.92 0.36 2.08; H3 -0.27 -0.56 3.48; H4 0.60 0.87 2.87; Si5 0.98 -1.09 1.41; F6 2.20 -1.69 2.32; Mo(s) 1.42 -0.76 -1.10; Si(s) -0.11 -2.67 0.16"}, "run_times": ["a search for a fragment's poses with the learned potential PET-MAD (90 atoms): 815 s on 16 vCPUs (AMD EPYC).", "relaxations with a learned potential, and not DFT (90 atoms): 13 s on one shared H100.", "rev-vdW-DF2 relaxation of a slab, 6 runs (84 to 90 atoms): 23 to 177 s each on 16 vCPUs (AMD EPYC).", "rev-vdW-DF2 single point on a slab, with a search for lower electronic states, 3 runs (84 to 90 atoms): 16 to 314 s each on 16 vCPUs (AMD EPYC).", "r²SCAN+rVV10 single point on a slab, with a search for lower electronic states, 2 runs (84 to 90 atoms): 92 to 194 s each on 16 vCPUs (AMD EPYC).", "optB88-vdW single point on a slab, with a search for lower electronic states, 2 runs (84 to 90 atoms): 29 to 67 s each on 16 vCPUs (AMD EPYC).", "RPBE single point on a slab, with a search for lower electronic states, 2 runs (84 to 90 atoms): 31 to 41 s each on 16 vCPUs (AMD EPYC).", "rev-vdW-DF2 force constants of an adsorbate by finite differences in the DFT code (90 atoms): 563 s on 16 vCPUs (AMD EPYC)."]}